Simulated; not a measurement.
{"formula": "GdNpSe4", "space_group": "Imm2", "property": "plasma frequency and Fermi velocity", "method": {"name": "r²SCAN+rVV10", "program": "The DFT code and BoltzTraP2 26.3.1", "known_error": "In our tests on 28 metals, its plasma frequencies missed the measured ones by 13% in the median and were mostly too high, most of all in the magnets Fe and FeSn, at 1.7 and 2.6 times the measured."}, "notes": ["BoltzTraP2 interpolated the bands from 4144 irreducible k-points. The sums over the Fermi surface are at 300 K, without spin–orbit coupling, averaged over magnetic domains. The plasma frequency is Drude's, unscreened. All electrons are taken to have one mean free path λ, which isn't calculated. Correlations that make electrons heavier are left out.", "In reality an actinide's 5f bands are much changed by spin–orbit coupling and by correlation, which are left out, so these figures are only a rough guide wherever those bands reach the Fermi level.", "These are the figures of the magnetic order that is given, and can change much with that order.", "The remaining notes are on the crystal's structure and ground state.", "A partly filled 5f shell has several states in r²SCAN, and a calculation can end in one that is up to 0.1 eV per atom above the lowest, with another gap and another ranking of the magnetic orders.", "The ground state's moments on neptunium are the spins alone, without the orbital moments that spin–orbit coupling brings. The real moments on neptunium, and their order, may be quite different, or they may vanish.", "r²SCAN puts the filled 5f levels of neptunium too high and the empty ones too low, which can close a gap.", "r²SCAN+rVV10 can give a metal moments that are too large, or that the real one lacks, and can choose the wrong order."], "caution": "Some of these results are doubtful; see the notes after them.", "structure": {"cell": {"a": 4.055, "b": 5.525, "c": 13.352}, "sites": [["Gd", "2a", 0, 0, 0], ["Np", "2a", 0, 0, 0.2846], ["Se", "2b", 0, 0.5, 0.3503], ["Se", "2b", 0, 0.5, 0.9349], ["Se", "4d", 0, 0.2525, 0.645]], "relaxed_in": "r²SCAN+rVV10", "starting_structure": "a calculated one, made by putting other elements into a structure from the Materials Project or the Crystallography Open Database and relaxing it with the learned potential PET-OMat"}, "values": {"plasma_frequency_eV": 1.61, "rms_fermi_velocity_1e5_m_per_s": 2.02, "resistivity_times_mean_free_path_1e-16_ohm_m2": 54.7, "lowest_plasma_frequency_eV": 0.69, "highest_plasma_frequency_eV": 2.61, "resistivity_times_mean_free_path_along_best_axis_1e-16_ohm_m2": 26.7, "resistivity_times_mean_free_path_along_worst_axis_1e-16_ohm_m2": 118}, "ground_state": {"method": "r²SCAN+rVV10", "program": "dft", "energy_above_hull_meV_per_atom": 33, "magnetic_order": "antiferromagnetic"}, "notes_on_the_results": {"notes": ["The plasma frequency is 2.61 eV along b, 0.70 along a and 0.69 along c, with a root mean square of 1.61. On their own k-mesh, these sums have 0.60 states per eV and atom at the Fermi level.", "The resistivity times λ is 26.7 × 10⁻¹⁶ Ω m² along b, 113 along c and 118 along a, with a harmonic mean of 54.7.", "Its free electrons move almost only along one direction. Such a metal often opens a gap by a Peierls distortion, which needs a larger cell or less symmetry than the relaxation allows.", "The remaining notes are on the crystal's structure and ground state.", "In its magnetic order, a distortion strains the crystal by up to 0.4% and shifts atoms by up to 0.02 Å, which is averaged out in the structure that is given."]}, "run_times": {"this_property": ["r²SCAN+rVV10 single point with band energies, 16 runs (12 atoms, 288 k-points, spin-polarised): from 4.7 min (bands at 522 k-points) to 16 min (bands at 691 k-points) on 16 vCPUs, summing to 2.6 h.", "BoltzTraP2, band interpolation and Boltzmann transport, 4 runs (12 atoms, 8 bands): from 4 s (84 irreducible k-points) to 10 s (1,567 irreducible k-points) on 4 vCPUs, summing to 25 s.", "BoltzTraP2, band interpolation and Boltzmann transport (12 atoms, 8 bands, 4,144 irreducible k-points): 52 s on 32 vCPUs (AMD EPYC).", "Together these used 42 vCPU-hours."]}}